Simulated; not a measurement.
{"series": "the reactions of one O vacancy (at O161, a vacancy of O) in a stack of Al₂O₃ on Al₀.₂₅Ga₀.₇₅N(0001), by the reagent", "what_changes": "the reagent", "about": "These values are gathered from the members' own records, and the series may have further members that aren't given here. A pair of members is compared in the methods that have both. The methods disagree on it if two put it in opposite orders, each by more than any stated margin, and it's otherwise too close to tell if one is within that margin. Signs are counted likewise. A percentage is null where the mean size is within the margin. Agreement between methods doesn't show that they're right.", "quantities": [{"quantity": "the barrier from the start, in eV", "methods_and_checks": [{"for": ["H that leaves", "a proton that strips its H"], "about": "Plane-wave PAW DFT, with waves that fade out about a cutoff of 510 eV and end at 561, the one k-point (¼, ¼, ¼) and 0.01 eV of Gaussian smearing. A learned potential proposed each route, and r²SCAN and HSE06 each relaxed its ends and its elastic band, unless a member's note says otherwise. The other hybrids are single points on HSE06's path, and the other functionals on r²SCAN's. Each member has its own lowest route, so the partner atoms can differ, as well as what the series changes. A route has a start and an end. Each is this route's own local minimum, with the reactants or the products side by side, and their lowest form can lie well under it. Against 10 measured activation energies of H₂'s reaction with dangling bonds and of the H's loss, with zero-point terms, HSE06 was 0.35 eV off on average (16% of their size). That missed our marks, but beat predicting no change between like cases. The others' mean misses were: HISS 0.36 eV (17%), r²SCAN 0.39 eV (18%). At the Si and Ge of a channel, its barriers counted from H₂ in the gas were on average 0.33 eV too low (21%), and its energies to free an H atom 0.48 eV too high (18%). Some of the measured barriers count from H₂ dissolved in the oxide, which could move that first error by 0.1 eV (6%) either way. Those are all in Si, SiGe, SiC or SiO₂, and no other material's, passivant's or step's energy was checked. On Al₂O₃ on Al₀.₂₅Ga₀.₇₅N(0001): The disorder of so small a cell leaves a built-in field of about 0.6 V/nm in the film, in HSE06, which shifts its levels with depth. The Al₂O₃ has partly ordered, following the crystal, with its O in five planes, so it is no true glass, though its band edges are taken as the glass's."}, {"for": ["H₂"], "about": "Plane-wave PAW DFT, with waves that fade out about a cutoff of 510 eV and end at 561, the one k-point (¼, ¼, ¼) and 0.01 eV of Gaussian smearing. A learned potential proposed each route, and r²SCAN and HSE06 each relaxed its ends and its elastic band, unless a member's note says otherwise. The other hybrids are single points on HSE06's path, and the other functionals on r²SCAN's. Each member has its own lowest route, so the partner atoms can differ, as well as what the series changes. A route has a start and an end. Each is this route's own local minimum, with the reactants or the products side by side, and their lowest form can lie well under it. A site alone was relaxed once from the clean stack's structure, with no search for lower forms. Against 10 measured activation energies of H₂'s reaction with dangling bonds and of the H's loss, with zero-point terms, HSE06 was 0.35 eV off on average (16% of their size). That missed our marks, but beat predicting no change between like cases. The others' mean misses were: HISS 0.36 eV (17%), r²SCAN 0.39 eV (18%). At the Si and Ge of a channel, its barriers counted from H₂ in the gas were on average 0.33 eV too low (21%), and its energies to free an H atom 0.48 eV too high (18%). Some of the measured barriers count from H₂ dissolved in the oxide, which could move that first error by 0.1 eV (6%) either way. Those are all in Si, SiGe, SiC or SiO₂, and no other material's, passivant's or step's energy was checked. On Al₂O₃ on Al₀.₂₅Ga₀.₇₅N(0001): The disorder of so small a cell leaves a built-in field of about 0.6 V/nm in the film, in HSE06, which shifts its levels with depth. The Al₂O₃ has partly ordered, following the crystal, with its O in five planes, so it is no true glass, though its band edges are taken as the glass's."}], "members": [{"member": "H that leaves", "note": "The step is H in the O vacancy → the vacancy + H on a nearby anion, in a cell of charge +1.", "HSE06": 1.99, "HISS": 2.21, "r²SCAN": 1.98}, {"member": "H₂", "note": "The step is the O vacancy + H₂ → 2 H on its cations. In HSE06 and r²SCAN the program warned that an end may lie above its minimum, which would make the barrier from it too low. In HSE06 the path passes a well of at least 0.64 eV, so it is more than one step, and only one of its tops was climbed. In HSE06 the path dips at least 0.09 eV under its end on that side of the top, so the barrier from that dip is higher. In r²SCAN the path passes a well of at least 0.59 eV, so it is more than one step, and only one of its tops was climbed. In r²SCAN the path dips at least 0.06 eV under its end on that side of the top, so the barrier from that dip is higher. In r²SCAN another route's end, with the products placed otherwise, lies 0.61 eV under this one's, so the barrier from there is that much higher.", "HSE06": 0.68, "HISS": 0.74, "r²SCAN": 0.6, "r²SCAN+rVV10": 0.6, "RPBE": 0.66}, {"member": "a proton that strips its H", "note": "The step is H in the O vacancy + H on a nearby anion → the vacancy + H₂, in a cell of charge +2. The two paths differ in whether Al211–H286 changes, so some of the functionals' spread may come from that.", "HSE06": 1.19, "HISS": 1.27, "r²SCAN": 1.1}], "agreement": {"margin": 0.05, "all methods": {"on_each_member's_sign": {"agree": 3, "disagree": 0}, "on_each_pair's_order": {"agree": 3, "disagree": 0}}, "HISS against HSE06": {"on_each_member's_sign": {"agree": 3, "disagree": 0}, "on_each_pair's_order": {"agree": 3, "disagree": 0}, "mean_difference": 0.12, "mean_absolute_difference_as_percent_of_the_mean_size": 9.3, "mean_absolute_difference_in_changes_between_members_as_percent_of_their_mean_size": 12.2}, "r²SCAN against HSE06": {"on_each_member's_sign": {"agree": 3, "disagree": 0}, "on_each_pair's_order": {"agree": 3, "disagree": 0}, "mean_difference": -0.06, "mean_absolute_difference_as_percent_of_the_mean_size": 4.7, "mean_absolute_difference_in_changes_between_members_as_percent_of_their_mean_size": 6.1}}}, {"quantity": "the reverse barrier, in eV", "methods_and_checks": [{"for": ["H that leaves", "a proton that strips its H"], "about": "Plane-wave PAW DFT, with waves that fade out about a cutoff of 510 eV and end at 561, the one k-point (¼, ¼, ¼) and 0.01 eV of Gaussian smearing. A learned potential proposed each route, and r²SCAN and HSE06 each relaxed its ends and its elastic band, unless a member's note says otherwise. The other hybrids are single points on HSE06's path, and the other functionals on r²SCAN's. Each member has its own lowest route, so the partner atoms can differ, as well as what the series changes. A route has a start and an end. Each is this route's own local minimum, with the reactants or the products side by side, and their lowest form can lie well under it. Against 10 measured activation energies of H₂'s reaction with dangling bonds and of the H's loss, with zero-point terms, HSE06 was 0.35 eV off on average (16% of their size). That missed our marks, but beat predicting no change between like cases. The others' mean misses were: HISS 0.36 eV (17%), r²SCAN 0.39 eV (18%). At the Si and Ge of a channel, its barriers counted from H₂ in the gas were on average 0.33 eV too low (21%), and its energies to free an H atom 0.48 eV too high (18%). Some of the measured barriers count from H₂ dissolved in the oxide, which could move that first error by 0.1 eV (6%) either way. Those are all in Si, SiGe, SiC or SiO₂, and no other material's, passivant's or step's energy was checked. On Al₂O₃ on Al₀.₂₅Ga₀.₇₅N(0001): The disorder of so small a cell leaves a built-in field of about 0.6 V/nm in the film, in HSE06, which shifts its levels with depth. The Al₂O₃ has partly ordered, following the crystal, with its O in five planes, so it is no true glass, though its band edges are taken as the glass's."}, {"for": ["H₂"], "about": "Plane-wave PAW DFT, with waves that fade out about a cutoff of 510 eV and end at 561, the one k-point (¼, ¼, ¼) and 0.01 eV of Gaussian smearing. A learned potential proposed each route, and r²SCAN and HSE06 each relaxed its ends and its elastic band, unless a member's note says otherwise. The other hybrids are single points on HSE06's path, and the other functionals on r²SCAN's. Each member has its own lowest route, so the partner atoms can differ, as well as what the series changes. A route has a start and an end. Each is this route's own local minimum, with the reactants or the products side by side, and their lowest form can lie well under it. A site alone was relaxed once from the clean stack's structure, with no search for lower forms. Against 10 measured activation energies of H₂'s reaction with dangling bonds and of the H's loss, with zero-point terms, HSE06 was 0.35 eV off on average (16% of their size). That missed our marks, but beat predicting no change between like cases. The others' mean misses were: HISS 0.36 eV (17%), r²SCAN 0.39 eV (18%). At the Si and Ge of a channel, its barriers counted from H₂ in the gas were on average 0.33 eV too low (21%), and its energies to free an H atom 0.48 eV too high (18%). Some of the measured barriers count from H₂ dissolved in the oxide, which could move that first error by 0.1 eV (6%) either way. Those are all in Si, SiGe, SiC or SiO₂, and no other material's, passivant's or step's energy was checked. On Al₂O₃ on Al₀.₂₅Ga₀.₇₅N(0001): The disorder of so small a cell leaves a built-in field of about 0.6 V/nm in the film, in HSE06, which shifts its levels with depth. The Al₂O₃ has partly ordered, following the crystal, with its O in five planes, so it is no true glass, though its band edges are taken as the glass's."}], "members": [{"member": "H that leaves", "note": "The step is H in the O vacancy → the vacancy + H on a nearby anion, in a cell of charge +1.", "HSE06": 0.7, "HISS": 0.76, "r²SCAN": 0.6}, {"member": "H₂", "note": "The step is the O vacancy + H₂ → 2 H on its cations. In HSE06 and r²SCAN the program warned that an end may lie above its minimum, which would make the barrier from it too low. In HSE06 the path passes a well of at least 0.64 eV, so it is more than one step, and only one of its tops was climbed. In HSE06 the path dips at least 0.09 eV under its end on that side of the top, so the barrier from that dip is higher. In r²SCAN the path passes a well of at least 0.59 eV, so it is more than one step, and only one of its tops was climbed. In r²SCAN the path dips at least 0.06 eV under its end on that side of the top, so the barrier from that dip is higher. In r²SCAN another route's end, with the products placed otherwise, lies 0.61 eV under this one's, so the barrier from there is that much higher.", "HSE06": 0.98, "HISS": 1.18, "r²SCAN": 0.9, "r²SCAN+rVV10": 0.88, "RPBE": 0.75}, {"member": "a proton that strips its H", "note": "The step is H in the O vacancy + H on a nearby anion → the vacancy + H₂, in a cell of charge +2. The two paths differ in whether Al211–H286 changes, so some of the functionals' spread may come from that.", "HSE06": 0.12, "HISS": 0.17, "r²SCAN": 0.11}], "agreement": {"margin": 0.05, "all methods": {"on_each_member's_sign": {"agree": 3, "disagree": 0}, "on_each_pair's_order": {"agree": 3, "disagree": 0}}, "HISS against HSE06": {"on_each_member's_sign": {"agree": 3, "disagree": 0}, "on_each_pair's_order": {"agree": 3, "disagree": 0}, "mean_difference": 0.103, "mean_absolute_difference_as_percent_of_the_mean_size": 17.2, "mean_absolute_difference_in_changes_between_members_as_percent_of_their_mean_size": 17.4}, "r²SCAN against HSE06": {"on_each_member's_sign": {"agree": 3, "disagree": 0}, "on_each_pair's_order": {"agree": 3, "disagree": 0}, "mean_difference": -0.0633, "mean_absolute_difference_as_percent_of_the_mean_size": 10.6, "mean_absolute_difference_in_changes_between_members_as_percent_of_their_mean_size": 10.5}}}, {"quantity": "the reaction energy, in eV", "methods_and_checks": [{"for": ["H that leaves", "a proton that strips its H"], "about": "Plane-wave PAW DFT, with waves that fade out about a cutoff of 510 eV and end at 561, the one k-point (¼, ¼, ¼) and 0.01 eV of Gaussian smearing. A learned potential proposed each route, and r²SCAN and HSE06 each relaxed its ends and its elastic band, unless a member's note says otherwise. The other hybrids are single points on HSE06's path, and the other functionals on r²SCAN's. Each member has its own lowest route, so the partner atoms can differ, as well as what the series changes. A route has a start and an end. Each is this route's own local minimum, with the reactants or the products side by side, and their lowest form can lie well under it. Against 10 measured activation energies of H₂'s reaction with dangling bonds and of the H's loss, with zero-point terms, HSE06 was 0.35 eV off on average (16% of their size). That missed our marks, but beat predicting no change between like cases. The others' mean misses were: HISS 0.36 eV (17%), r²SCAN 0.39 eV (18%). At the Si and Ge of a channel, its barriers counted from H₂ in the gas were on average 0.33 eV too low (21%), and its energies to free an H atom 0.48 eV too high (18%). Some of the measured barriers count from H₂ dissolved in the oxide, which could move that first error by 0.1 eV (6%) either way. Those are all in Si, SiGe, SiC or SiO₂, and no other material's, passivant's or step's energy was checked. On Al₂O₃ on Al₀.₂₅Ga₀.₇₅N(0001): The disorder of so small a cell leaves a built-in field of about 0.6 V/nm in the film, in HSE06, which shifts its levels with depth. The Al₂O₃ has partly ordered, following the crystal, with its O in five planes, so it is no true glass, though its band edges are taken as the glass's."}, {"for": ["H₂"], "about": "Plane-wave PAW DFT, with waves that fade out about a cutoff of 510 eV and end at 561, the one k-point (¼, ¼, ¼) and 0.01 eV of Gaussian smearing. A learned potential proposed each route, and r²SCAN and HSE06 each relaxed its ends and its elastic band, unless a member's note says otherwise. The other hybrids are single points on HSE06's path, and the other functionals on r²SCAN's. Each member has its own lowest route, so the partner atoms can differ, as well as what the series changes. A route has a start and an end. Each is this route's own local minimum, with the reactants or the products side by side, and their lowest form can lie well under it. A site alone was relaxed once from the clean stack's structure, with no search for lower forms. Against 10 measured activation energies of H₂'s reaction with dangling bonds and of the H's loss, with zero-point terms, HSE06 was 0.35 eV off on average (16% of their size). That missed our marks, but beat predicting no change between like cases. The others' mean misses were: HISS 0.36 eV (17%), r²SCAN 0.39 eV (18%). At the Si and Ge of a channel, its barriers counted from H₂ in the gas were on average 0.33 eV too low (21%), and its energies to free an H atom 0.48 eV too high (18%). Some of the measured barriers count from H₂ dissolved in the oxide, which could move that first error by 0.1 eV (6%) either way. Those are all in Si, SiGe, SiC or SiO₂, and no other material's, passivant's or step's energy was checked. On Al₂O₃ on Al₀.₂₅Ga₀.₇₅N(0001): The disorder of so small a cell leaves a built-in field of about 0.6 V/nm in the film, in HSE06, which shifts its levels with depth. The Al₂O₃ has partly ordered, following the crystal, with its O in five planes, so it is no true glass, though its band edges are taken as the glass's."}], "members": [{"member": "H that leaves", "note": "The step is H in the O vacancy → the vacancy + H on a nearby anion, in a cell of charge +1.", "HSE06": 1.28, "HISS": 1.45, "r²SCAN": 1.38}, {"member": "H₂", "note": "The step is the O vacancy + H₂ → 2 H on its cations. In HSE06 and r²SCAN the program warned that an end may lie above its minimum, which would make the barrier from it too low. In HSE06 the path passes a well of at least 0.64 eV, so it is more than one step, and only one of its tops was climbed. In HSE06 the path dips at least 0.09 eV under its end on that side of the top, so the barrier from that dip is higher. In r²SCAN the path passes a well of at least 0.59 eV, so it is more than one step, and only one of its tops was climbed. In r²SCAN the path dips at least 0.06 eV under its end on that side of the top, so the barrier from that dip is higher. In r²SCAN another route's end, with the products placed otherwise, lies 0.61 eV under this one's, so the barrier from there is that much higher.", "HSE06": -0.3, "HISS": -0.44, "r²SCAN": -0.3, "r²SCAN+rVV10": -0.28, "RPBE": -0.09}, {"member": "a proton that strips its H", "note": "The step is H in the O vacancy + H on a nearby anion → the vacancy + H₂, in a cell of charge +2. The two paths differ in whether Al211–H286 changes, so some of the functionals' spread may come from that.", "HSE06": 1.07, "HISS": 1.1, "r²SCAN": 0.99}], "agreement": {"margin": 0.05, "all methods": {"on_each_member's_sign": {"agree": 3, "disagree": 0}, "on_each_pair's_order": {"agree": 3, "disagree": 0}}, "HISS against HSE06": {"on_each_member's_sign": {"agree": 3, "disagree": 0}, "on_each_pair's_order": {"agree": 3, "disagree": 0}, "mean_difference": 0.02, "mean_absolute_difference_as_percent_of_the_mean_size": 12.8, "mean_absolute_difference_in_changes_between_members_as_percent_of_their_mean_size": 19.6}, "r²SCAN against HSE06": {"on_each_member's_sign": {"agree": 3, "disagree": 0}, "on_each_pair's_order": {"agree": 3, "disagree": 0}, "mean_difference": 0.00667, "mean_absolute_difference_as_percent_of_the_mean_size": 6.8, "mean_absolute_difference_in_changes_between_members_as_percent_of_their_mean_size": 11.4}}}]}